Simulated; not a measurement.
{"formula": "AgSb4Se7", "space_group": "P-3m1", "property": "plasma frequency and Fermi velocity", "method": {"name": "r²SCAN+rVV10", "program": "The DFT code and BoltzTraP2 26.3.1", "known_error": "In our tests on 28 metals, its plasma frequencies missed the measured ones by 13% in the median and were mostly too high, most of all in the magnets Fe and FeSn, at 1.7 and 2.6 times the measured."}, "notes": ["BoltzTraP2 interpolated the bands from 1636 irreducible k-points. The sums over the Fermi surface are at 300 K, without spin–orbit coupling. The plasma frequency is Drude's, unscreened. All electrons are taken to have one mean free path λ, which isn't calculated. Correlations that make electrons heavier are left out."], "structure": {"cell": {"a": 4.003, "c": 22.316}, "sites": [["Ag", "1a", 0, 0, 0], ["Sb", "2d", "1/3", "2/3", 0.148], ["Sb", "2d", "1/3", "2/3", 0.4153], ["Se", "1b", 0, 0, 0.5], ["Se", "2c", 0, 0, 0.218], ["Se", "2d", "1/3", "2/3", 0.6545], ["Se", "2d", "1/3", "2/3", 0.9313]], "relaxed_in": "r²SCAN+rVV10", "starting_structure": "a calculated one from the Alexandria database"}, "values": {"plasma_frequency_eV": 1.8, "rms_fermi_velocity_1e5_m_per_s": 3.31, "resistivity_times_mean_free_path_1e-16_ohm_m2": 54.4, "lowest_plasma_frequency_eV": 0.76, "highest_plasma_frequency_eV": 2.14, "resistivity_times_mean_free_path_along_best_axis_1e-16_ohm_m2": 39.3, "resistivity_times_mean_free_path_along_worst_axis_1e-16_ohm_m2": 237}, "ground_state": {"method": "r²SCAN+rVV10", "program": "dft", "energy_above_hull_meV_per_atom": 8, "magnetic_order": "none"}, "notes_on_the_results": {"notes": ["The plasma frequency is 2.14 eV in the ab plane and 0.76 along c, with a root mean square of 1.80. On their own k-mesh, these sums have 0.29 states per eV and atom at the Fermi level.", "The resistivity times λ is 39.3 × 10⁻¹⁶ Ω m² in the ab plane and 237 along c, with a harmonic mean of 54.4."]}, "run_times": {"this_property": ["r²SCAN+rVV10 single point with band energies, 10 runs (12 atoms, 200 k-points): from 12 s (bands at 38 k-points) to 40 s (bands at 818 k-points) on 16 vCPUs (AMD EPYC), summing to 5.0 min.", "BoltzTraP2, band interpolation and Boltzmann transport, 5 runs (12 atoms, 4 bands): from 3 s (38 irreducible k-points) to 19 s (1,636 irreducible k-points) on 4 vCPUs (AMD EPYC), summing to 34 s.", "Together these used 83 vCPU-minutes."]}}